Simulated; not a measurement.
{"formula": "BaCaLa2", "space_group": "P4mm", "property": "magnetic ground state among collinear orders", "method": {"name": "r²SCAN", "program": "dft", "known_error": "On metals with no moment on V to Ni or in an f shell in our tests, it told rightly whether a magnet has a net moment or is an antiferromagnet in 4 of 7, gave moments to 7 of 18 that have no magnetic order, and made weak magnets' moments several times too large. Its competing phases and elements may have used any of our builds. Put on one zero, their energies agreed within 0.13 meV per atom in nine of ten, but about one magnetic run in fifty ended in another state."}, "notes": ["The moments are spins alone, and a site's is that within a sphere whose radius is about 0.4 of its atom's shortest bond.", "A label such as La1 counts that element's sites, in the structure's order.", "r²SCAN can give a metal moments that are too large, or that the real one lacks, and can choose the wrong order."], "caution": "Some of these results are doubtful; see the notes after them.", "structure": {"cell": {"a": 3.918, "c": 11.7}, "sites": [["Ba", "1a", 0, 0, 0], ["Ca", "1b", 0.5, 0.5, 0.2863], ["La", "1a", 0, 0, 0.5254], ["La", "1b", 0.5, 0.5, 0.7306]], "relaxed_in": "r²SCAN", "starting_structure": "a calculated one from the Alexandria database"}, "values": {"magnetic_order": "antiferromagnetic", "kind_of_order_is_decided_in_this_method": false, "net_moment_μB_per_formula_unit": 0.0, "site_moments_μB": {"Ba": [0.13, -0.13], "Ca": [0.08, -0.08], "La1": [0.18, -0.18], "La2": [0.1, -0.1]}}, "ground_state": {"method": "r²SCAN", "program": "dft", "energy_above_hull_meV_per_atom": 59}, "notes_on_the_results": {"notes": ["By their coarse meshes of k-points, the list's energies can be several meV off.", "The magnetic order is undecided, since the lowest states are too close to rank with confidence. The values are for one of them. Spins are parallel out to 8.76 Å, and opposed in all of the La1–La2 pairs at 9.70 Å and in none at 10.27 Å. The spins form (001) layers 2.4 to 9.3 Å apart, two up and two down.", "This is the lowest state found from eight collinear starts. The list's distances and energies, per La, are from rougher runs with fewer k-points, on the structure relaxed from parallel spins. With the two compared states relaxed and with the full k-points, this state lies 0.9 meV per La below parallel spins. The list leaves out the state without moments, which lies at +28."]}}